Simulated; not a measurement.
{"formula": "MgCoRh2", "space_group": "P4/mmm", "property": "electric field gradients and quadrupole couplings", "method": {"name": "r²SCAN", "program": "dft", "known_error": "In our tests on 74 crystals, none a known magnet or with a U, 83 quadrupole couplings lay typically 10% from the measured ones, but small ones can be far off, and in four salts with nearly degenerate d orbitals Fe's Mössbauer splittings were mostly 1.6 to 3 times too large."}, "notes": ["The gradients are for atoms at rest. Vzz is the tensor's principal value of largest size. A coupling is the size of eQVzz/h, for the isotope's tabulated quadrupole moment Q (Stone, IAEA, INDC(NDS)-0833, 2021).", "The gradients are those of the magnetic state, whose order, uneven filling of the orbitals or slight distortion can give a site a gradient or an asymmetry that the structure's symmetry forbids. Where it makes a site's atoms differ, the largest is given. An NQR line leaves out the hyperfine field of that order, which would split it.", "The remaining notes are on the crystal's structure and ground state.", "r²SCAN puts the magnetic metals Cr, Fe and Co too low in energy beside many of their compounds, so one that has been made can seem unstable, most of all where that element is among its competing phases.", "r²SCAN can give a metal moments that are too large, or that the real one lacks, and can choose the wrong order."], "caution": "Some of these results are doubtful; see the notes after them.", "values": {"sites": {"Mg": {"Vzz_1e21_V_per_m2": -0.06, "asymmetry": 0.0, "isotope": "25Mg", "quadrupole_coupling_size_MHz": 0.272, "highest_NQR_line_MHz": 0.082}, "Co": {"Vzz_1e21_V_per_m2": -2.53, "asymmetry": 0.0, "Vzz_axis": "along c", "isotope": "59Co", "quadrupole_coupling_size_MHz": 25.7, "highest_NQR_line_MHz": 5.5}, "Rh": {"Vzz_1e21_V_per_m2": -0.13, "asymmetry": 0.0}}}, "structure": {"cell": {"a": 3.019, "c": 6.125}, "sites": [["Mg", "1a", 0, 0, 0], ["Co", "1b", 0, 0, 0.5], ["Rh", "2h", 0.5, 0.5, 0.2697]], "relaxed_in": "r²SCAN", "starting_structure": "a calculated one from the Alexandria database"}, "ground_state": {"method": "r²SCAN", "program": "dft", "energy_above_hull_meV_per_atom": 21, "magnetic_order": "ferromagnetic"}, "notes_on_the_results": {"notes": ["By Löwdin's projections, Co's d orbitals hold 7.44 electrons, and dxy + dx²−y² − (dxz + dyz)/2 − dz² is −0.08, with z along the axis of Vzz. These counts move charge from anions to cations, so they compare only between sites with like neighbours, and to about 0.03 electron. A positive imbalance makes Vzz more positive, but uneven p orbitals, which aren't counted, often outweigh it.", "At Mg and Rh, a coarser mesh of k-points may change the gradient by up to a quarter, or by 0.04 × 10²¹ V/m² where it is small.", "The remaining notes are on the crystal's structure and ground state.", "The ground state leaves out spin–orbit coupling, which is strong on Rh, and can change or remove the moments, and with them the order and any gap."]}, "run_times": {"this_property": ["r²SCAN single point with electric field gradients, 2 runs (4 atoms, spin-polarised): 46 s (17,576 k-points) and 59 s (7,056 k-points) on 16 vCPUs.", "r²SCAN single point (4 atoms, 3,872 k-points, spin-polarised): 2.8 min on 4 vCPUs (Intel Xeon).", "Together these used 39 vCPU-minutes."]}}